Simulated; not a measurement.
{"formula": "BaH2", "space_group": "Pnma", "property": "relaxed structure and ground state", "method": {"name": "vdW-DF2", "program": "VASP 6.6.1", "in_general": "The crystal is relaxed with density functional theory in VASP, a plane-wave PAW code, using vdW-DF2, a nonlocal van der Waals functional, with spin. DFT starts from a learned potential's guess (PET-MAD or PET-OMat) where that lies near the starting structure, and from the starting structure too where the guess goes far. A few collinear magnetic orders are tried wherever a moment survives, and the relaxation keeps the starting symmetry unless such an order lowers it. All this is at 0 K, for perfectly ordered crystals, without zero-point energy, spin–orbit coupling or a Hubbard U. VASP gives the energies, forces and stresses, and our own optimiser moves the atoms and the cell, with the stress corrected for the finite cutoff."}, "values": {"volume_Å3_per_atom": 19.52, "density_g_per_cm3": 3.95, "formation_energy_eV_per_atom": -0.667, "band_gap_eV": 3.26, "least_direct_gap_eV": 3.7, "magnetic_order": "none"}, "structure": {"cell": {"a": 6.969, "b": 4.194, "c": 8.013}, "sites": [["Ba", "4c", 0.2396, 0.25, 0.1137], ["H", "4c", 0.3571, 0.25, 0.4288], ["H", "4c", 0.4702, 0.25, 0.8252]], "relaxed_in": "vdW-DF2", "starting_structure": "a measured one from the Crystallography Open Database", "before_relaxation": {"space_group": "Pnma", "cell": {"a": 6.792, "b": 4.168, "c": 7.858}, "sites": [["Ba", "4c", 0.2397, 0.25, 0.1114], ["H", "4c", 0.354, 0.25, 0.4135], ["H", "4c", 0.457, 0.25, 0.826]]}}, "measured": ["Measured at an unlisted temperature: a = 6.792 Å, b = 4.168 Å and c = 7.858 Å (Zeitschrift für Kristallographie 209, 458, 1994; COD 8103886). The relaxed volume is 5.3% larger. In the measured cell, the relaxed fractional coordinates put every atom but H within 0.02 Å of its measured place, and every H within 0.13 Å. A measured place of H is often rough, above all where it was found with X-rays, which hardly see H and put it too near the atom that it is bonded to."], "notes_on_the_results": {"notes": ["Relaxed BaH₂: space group Pnma, 12 atoms in the primitive cell, 19.52 Å³ per atom, 3.95 g/cm³", "Neighbours: Ba has 9 H at 2.65 to 3.07 Å. H1 has 4 Ba (1 at 2.65, 2 at 2.66 and 1 at 2.69 Å). H2 has 5 Ba (1 at 2.82, 2 at 2.95 and 2 at 3.07 Å).", "Formation energy: −0.667 eV per atom, from bcc Ba (space group Im-3m) and H₂ molecules.", "Magnetism: no moments survive from a start with parallel spins.", "Band gap (vdW-DF2): 3.26 eV, indirect, from a point near k = (0.25, 0, 0) to a point near k = (0.41, 0.35, 0.04). The least direct gap is 3.70 eV, at a point near k = (0.39, 0.35, 0.03). Here k is in the reciprocal axes of the conventional cell."]}, "run_times": {"this_calculation": ["VASP, vdW-DF2 single point, 2 runs (12 atoms): 48 s (24 k-points, spin-polarised, light settings) and 73 s (90 k-points) on 16 vCPUs (AMD EPYC).", "The learned potential PET-OMat, finite-difference Hessian to precondition DFT's relaxation (12 atoms): 10 s on 4 vCPUs (AMD EPYC).", "VASP, vdW-DF2 relaxation (12 atoms, 24 k-points, 4 steps): 1.9 min on 16 vCPUs (AMD EPYC).", "VASP, vdW-DF2 single point with band energies (12 atoms, 54 k-points, bands at 130 k-points): 2.0 min on 16 vCPUs (AMD EPYC).", "Together these used 95 vCPU-minutes."]}}